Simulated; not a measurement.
{"formula": "Ba6PtS5", "space_group": "C2/m", "property": "Bader charges", "method": {"name": "r²SCAN+rVV10, with Bader's analysis of the density", "program": "our DFT code", "known_error": "In our tests on over 100 crystals, our DFT code's and VASP's mean charges of an element differed by 0.01 e in the median, and by about 0.3 e at most, in perchlorates, where our DFT code's match a calculation with all the electrons."}, "notes": ["A Bader charge is not an oxidation state: in a salt it's usually smaller, and in an alloy it also counts how the atoms share the space.", "Our own script averages the atoms' charges, and gives any maximum of the density on a bond between two like atoms of a non-metal or metalloid to those atoms.", "The values leave out spin–orbit coupling.", "The remaining notes are on the crystal's structure and ground state.", "The gap in r²SCAN+rVV10 is typically 20 to 30% too narrow, by our tests.", "With spin–orbit coupling a gap in r²SCAN+rVV10 is usually too narrow, so it needn't be nearer the real one than the gap without."], "values": {"mean_charges_e": {"Ba": 1.44, "Pt": -1.34, "S": -1.46}, "mean_basin_volumes_Å3": {"Ba": 27.5, "Pt": 40.1, "S": 37.0}}, "structure": {"cell": {"a": 7.816, "b": 13.538, "c": 7.816, "beta": 109.48}, "sites": [["Ba", "4i", 0.2498, 0, 0.7499], ["Ba", "8j", 0.2502, 0.3334, 0.7505], ["Pt", "2a", 0, 0, 0], ["S", "2d", 0, 0.5, 0.5], ["S", "4g", 0, 0.3336, 0], ["S", "4h", 0, 0.1673, 0.5]], "relaxed_in": "r²SCAN+rVV10", "starting_structure": "a calculated one from the Alexandria database"}, "ground_state": {"method": "r²SCAN+rVV10", "program": "our DFT code", "energy_above_hull_meV_per_atom": 32, "magnetic_order": "none"}, "run_times": {"this_property": ["Our DFT code, r²SCAN+rVV10 single point with Bader charges (12 atoms, 108 k-points): 16 s on 16 vCPUs (AMD EPYC)."]}}